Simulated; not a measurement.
{"formula": "Ho2CF2", "space_group": "P-3m1", "property": "elastic stiffness", "method": {"name": "r²SCAN, from the stresses under strains of about 1% with the atoms relaxed, at 0 K", "program": "our DFT code", "known_error": "In our tests of r²SCAN on semiconductors and insulators without moments, the bulk modulus was typically 6% from the measured one (167 crystals), and the shear modulus 4%, mostly too high (57)."}, "notes": ["The constants are the independent ones, in Voigt's notation, with x along a and y in the plane of a and b.", "The first three moduli are a polycrystal's, as Hill's means of Reuss's and Voigt's bounds, and they give the sound speeds and the Debye temperature. The hydrostatic bulk modulus is a single crystal's, in the limit of zero pressure. The minimum conductivity is Cahill's estimate of what vibrations alone would carry in the same solid fully disordered, at high temperature, and isn't the crystal's.", "An elastically stable crystal can still have unstable vibrations.", "With 4f held in the core, any softening from those electrons' order or their response to a strain is left out. In our tests on 19 such crystals of trivalent lanthanides, eight of them elements, the bulk modulus was typically 4% from the measured one.", "The remaining notes are on the crystal's structure and ground state.", "Ho is calculated as trivalent, with its 4f electrons held in the core, so their moment and levels are left out. Its PAW file is pslibrary's, regenerated with an added f projector that was set by agreement with VASP.", "The gap in r²SCAN is typically 20 to 30% too narrow, by our tests."], "values": {"bulk_modulus_GPa": 133, "shear_modulus_GPa": 80.5, "young_modulus_GPa": 201, "poisson_ratio": 0.25, "elastically_stable": true, "elastic_constants_GPa": {"C11": 244, "C12": 81.5, "C13": 89.5, "C33": 192, "C44": 94.8, "C14": 9.3}, "density_g_per_cm3": 8.83, "hydrostatic_bulk_modulus_GPa": 132, "bulk_modulus_bounds_GPa": [132, 134], "shear_modulus_bounds_GPa": [78.8, 82.2], "universal_anisotropy_index": 0.22, "bulk_over_shear_modulus": 1.65, "young_moduli_along_x_y_z_GPa": [193, 193, 143], "linear_compressibilities_along_x_y_z_per_TPa": [2.21, 2.21, 3.15], "longitudinal_sound_speed_km_per_s": 5.22, "transverse_sound_speed_km_per_s": 3.02, "mean_sound_speed_km_per_s": 3.35, "debye_temperature_K": 411, "minimum_lattice_thermal_conductivity_W_per_m_K": 1.1}, "structure": {"cell": {"a": 3.633, "c": 6.25}, "sites": [["Ho", "2d", "1/3", "2/3", 0.2144], ["C", "1a", 0, 0, 0], ["F", "2d", "1/3", "2/3", 0.6125]], "relaxed_in": "r²SCAN", "starting_structure": "a calculated one from the Materials Project"}, "ground_state": {"method": "r²SCAN", "program": "our DFT code", "energy_above_hull_meV_per_atom": 0, "magnetic_order_without_4f_moments": "none"}, "run_times": {"this_property": ["Our DFT code, r²SCAN relaxation in a fixed cell for the elastic constants, 4 runs (5 atoms, 288 k-points, 4 steps): 12 to 21 s each on 4 vCPUs (AMD EPYC), summing to 66 s."]}}